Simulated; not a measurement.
{"formula": "BiFeO3", "space_group": "R3m", "property": "band gap", "method": {"name": "HSE06, without phonons or spin–orbit coupling, but for the values that name the coupling", "program": "dft", "known_error": "In our tests on 44 magnetic insulators of 3d metals, HSE06 missed the measured gap, mostly an edge of absorption, by 0.7 eV on average, and was usually too wide."}, "notes": ["Whether the gap is direct is judged in the zone of the magnetic cell, which is twice as large as the crystal's primitive cell and folds its bands.", "Excitations within a partly filled d shell can absorb light far below this gap.", "That is with the moments along c, and is only an estimate, since a magnet's band edges may be other states in the two methods.", "The remaining notes are on the crystal's structure and ground state.", "A real form can lie above another if it is made at high pressure or temperature. DFT can also misrank two forms, as r²SCAN puts rutile above anatase, and hcp Co above bcc.", "r²SCAN+U can choose the wrong magnetic order, or give one to a crystal that really has none."], "values": {"band_gap_eV": 3.62, "gap_type": "direct", "least_direct_gap_eV": 3.62, "band_gap_with_spin_orbit_eV": 3.54, "sizes_of_the_largest_moments_within_atomic_spheres_μB": {"Fe": 3.93}}, "measured": ["Measured on BiFeO3 (perovskite, R3c): ordered moment 3.7 μB (for Fe, neutron diffraction).", "Measured on BiFeO3 (R3c): ordered moment 3.8 μB (for Fe, approximate)."], "structure": {"cell": {"a": 5.626, "c": 7.113}, "sites": [["Bi", "3a", 0, 0, 0], ["Fe", "3a", 0, 0, 0.4245], ["O", "9b", 0.1575, 0.8425, 0.2181]], "relaxed_in": "r²SCAN+U (U = 2.5 eV on Fe)", "starting_structure": "a calculated one from the Materials Project"}, "ground_state": {"method": "r²SCAN+U", "program": "dft", "energy_above_hull_meV_per_atom": 23, "band_gap_eV": 2.69, "band_gap_with_spin_orbit_eV": 2.6, "magnetic_order": "antiferromagnetic"}, "notes_on_the_results": {"notes": ["The gap with spin–orbit coupling is HSE06's, less the 0.08 eV that the coupling takes from the gap in r²SCAN+U on this structure.", "The remaining notes are on the crystal's structure and ground state.", "Another structure of this formula, a measured one (COD 2102909) in space group R3c, lies 20 meV per atom below the crystal."]}, "run_times": {"this_property": ["HSE06 single point (10 atoms, 4×4×4 k-mesh, spin-polarised): 38 s on 16 vCPUs (AMD EPYC)."]}}